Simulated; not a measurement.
{"formula": "Ti2NbSb", "space_group": "P4/mmm", "property": "magnetic moments under pressure", "method": {"name": "r²SCAN, from cells of slightly less and more volume with the shape and atoms relaxed, at 0 K", "program": "dft", "known_error": "In our tests of r²SCAN on three strongly magnetic metals, the net moment's fall with pressure was within 12% of the measured one in two of them, but three times too small in YFe₂, and in 29 crystals whose d ln m/d ln V was 1 or more, another meta-GGA found no magnetic order in half, and typically differed by a factor of two in the rest."}, "notes": ["The values leave out spin–orbit coupling."], "caution": "The crystal's structure or ground state is in some doubt; see the notes after the results.", "values": {"log_moment_slope_with_log_volume": 12.1, "hydrostatic_bulk_modulus_GPa": 135}, "structure": {"cell": {"a": 3.483, "c": 5.973}, "sites": [["Ti", "2g", 0, 0, 0.2438], ["Nb", "1c", 0.5, 0.5, 0], ["Sb", "1d", 0.5, 0.5, 0.5]], "relaxed_in": "r²SCAN", "starting_structure": "a calculated one from the Open Quantum Materials Database"}, "ground_state": {"method": "r²SCAN", "program": "dft", "energy_above_hull_meV_per_atom": 22, "magnetic_order": "ferromagnetic", "kind_of_order_is_decided_in_this_method": false}, "notes_on_the_results": {"notes": ["With 2% less and more volume (steps of 0.02 in ln V), and the shape and atoms relaxed, in the same magnetic order, the pressure changes by +2.81 and −2.59 GPa, which is a bulk modulus of 135 GPa. Each 1% of volume changes a by 0.36% and c by 0.28%.", "The integral of the spin density's size, which is 0.08 μB per atom, changes by −25.63% when squeezed and by +22.90% when stretched, so d ln m/d ln V is 12.13. The net moment changes by −0.056 and +0.049 μB per formula unit.", "The remaining notes are on the crystal's structure and ground state.", "Another structure of this formula, one from OQMD in space group Ama2, lies 17 meV per atom below the crystal.", "The magnetic order is undecided, since the lowest states are too close to rank with confidence. DFT often gives a metal weak moments that the real one lacks, so this one's may not be real."]}, "run_times": {"this_property": ["r²SCAN relaxation in a fixed cell, 5 runs (4 atoms, 2,904 k-points, spin-polarised): from 13 s (1 step) to 17 s (3 steps) on 16 vCPUs (AMD EPYC), summing to 74 s."]}}